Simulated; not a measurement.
{"material": "amorphous Ge₁₉As₁₀Te₇₁", "family": "selector and phase-change alloys", "design": {"base": "Te", "second": "As", "second_percent": 10, "third": "Ge", "third_percent": 19, "fourth": null, "fourth_percent": 0}, "nominal_atomic_percent": {"As": 10.0, "Ge": 19.0, "Te": 71.0}, "method": "One cell of this glass, which learned potentials quenched from the melt and DFT then relaxed. One cell's values scatter about the glass's. The melts were cooled under a load, which was chosen to bring six trial glasses near their measured densities. So fast a quench leaves more disorder than a real glass has, and the composition may really crystallise or unmix. VASP then calculated the cells in r²SCAN+rVV10 at one k-point, without spin. A cell counts as relaxed if no force is over 0.15 eV/Å. A learned potential proposes how the ions follow a strain or a field, and directions in which it slides are pinned. That can leave one cell's modulus a fifth too high. The moduli are Voigt's averages, an upper bound. Neighbours are counted within 0.4 Å of the sum of their covalent radii but not across four-membered rings, and their means are over the atoms. The mean bond length averages each kind of bond's median. The formation energy is from the elements' crystals and molecules, whose runs had their own cutoff and k-meshes, with no correction. The electrons' responses are plain r²SCAN's. The spectrum is of independent electrons on a finer mesh, with the empty bands raised by HSE06's shift. Tauc's line is fitted where α is 100,000 to 400,000 per cm. The index is at 1550 nm, from that spectrum alone. The index leaves out the defects' absorption, below the Tauc gap or under 0.25 eV in r²SCAN. A nearly gapless cell's index can be a fifth from the others'.", "check_against_measurements": {"summary": "Against measurements on chalcogenide films and glasses, this method's mean error, and its root-mean-square error in a change, were: density 3% low and 4% (32 cases, and 1 with no value); Young's modulus 14% low and 20% (32 cases); index 7% high and 11% (18 cases); dielectric constant κ 4% high and 24% (8 cases, and 2 with no value); Tauc gap 22% low and 29% (27 cases). Over amorphous materials of all sorts, they were 1% high and 2% for 50 bond lengths, and 1% high and 13% for 53 coordination numbers. Between like materials the Tauc gap did no better than predicting no change. There were too few cases to judge dielectric constant κ. No formation energy or thermal conductivity was compared.", "properties": {"density": {"bar": "met", "least_change_taken_as_resolved": "10%"}, "Young's modulus": {"bar": "missed, with an error in a change of 20%, against a bar of 13% and 44% for predicting no change", "least_change_taken_as_resolved": "22%"}, "refractive index": {"bar": "missed, with an error in a change of 11%, against a bar of 3.5% and 22% for predicting no change", "least_change_taken_as_resolved": "13%"}, "mean bond length": {"bar": "missed, with an error in a change of 2.7% among films, against a bar of 2% and 22% for predicting no change", "least_change_taken_as_resolved": "4%"}, "mean coordination number": {"bar": "missed, with an error in a change of 13% (15% among films), against a bar of 10% and 69% for predicting no change", "least_change_taken_as_resolved": "17%"}}, "failed": {"Tauc gap, between like materials": "an error in a change of 29%, against a bar of 9% and 24% for predicting no change"}}, "atoms_in_the_cell": {"As": 10, "Ge": 19, "Te": 71}, "density_g_per_cm3": 5.302, "youngs_modulus_gpa": 18.497, "mean_coordination": 2.62, "mean_bond_length_angstrom": 2.69, "formation_energy_ev_per_atom": 0.08, "bulk_modulus_gpa": 15.7, "shear_modulus_gpa": 7.094, "failures": [], "structure_from_the_learned_potential": {"cubic_cell_side_angstrom": 15.055, "positions_angstrom": {"As": [[0.151, 8.684, 4.48], [12.946, 5.201, 0.15], [6.637, 1.594, 6.988], [11.81, 9.288, 5.577], [4.806, 13.355, 3.09], [7.887, 3.802, 3.179], [1.75, 2.368, 7.083], [13.42, 14.224, 8.909], [0.861, 5.43, 6.971], [10.058, 3.825, 4.367]], "Ge": [[10.651, 5.307, 1.026], [4.428, 5.255, 12.046], [3.585, 13.894, 5.197], [0.399, 1.914, 0.913], [0.643, 2.873, 9.241], [9.611, 0.223, 9.246], [8.286, 12.137, 13.312], [2.907, 7.752, 9.393], [14.047, 10.46, 10.49], [12.589, 1.827, 14.251], [5.195, 14.642, 6.994], [1.509, 7.386, 2.82], [1.304, 14.692, 4.398], [8.178, 12.077, 2.316], [8.643, 7.06, 6.22], [1.409, 11.753, 8.232], [1.347, 10.832, 4.265], [11.171, 13.447, 0.249], [0.202, 9.985, 0.98]], "Te": [[10.822, 6.218, 3.494], [12.429, 7.728, 14.702], [12.088, 13.312, 3.823], [7.399, 14.038, 9.998], [5.185, 12.61, 12.291], [3.966, 8.259, 2.714], [11.922, 4.063, 13.052], [1.841, 14.944, 1.817], [9.74, 10.051, 2.222], [4.763, 5.59, 2.94], [14.962, 1.737, 5.311], [7.45, 6.4, 2.98], [9.209, 9.69, 5.271], [6.749, 0.516, 13.986], [14.941, 12.941, 10.704], [14.753, 9.574, 8.14], [13.517, 1.613, 10.045], [1.343, 4.883, 3.551], [6.543, 11.768, 4.33], [11.454, 3.447, 8.168], [9.141, 8.448, 8.511], [13.453, 9.697, 2.832], [5.372, 3.598, 5.814], [2.754, 11.076, 12.179], [14.431, 11.443, 14.091], [3.479, 10.512, 9.531], [11.543, 10.032, 11.074], [10.174, 12.852, 6.013], [6.176, 8.341, 13.911], [0.321, 9.065, 12.194], [10.738, 0.518, 6.832], [12.219, 11.223, 7.331], [9.575, 2.691, 10.207], [1.511, 14.876, 7.838], [10.449, 11.003, 14.604], [2.663, 2.163, 10.828], [1.949, 4.046, 0.88], [9.546, 6.621, 10.571], [6.748, 4.826, 13.155], [11.275, 13.53, 10.244], [9.709, 14.278, 2.322], [0.742, 7.539, 0.306], [5.965, 7.139, 6.376], [3.283, 11.278, 6.002], [14.746, 12.723, 5.156], [3.874, 14.554, 9.238], [3.905, 2.062, 3.999], [3.882, 7.74, 12.506], [13.659, 13.485, 1.009], [8.093, 0.757, 4.989], [10.639, 0.242, 13.555], [9.083, 4.29, 6.771], [4.12, 14.897, 13.544], [12.969, 2.201, 1.798], [5.64, 7.254, 9.123], [4.478, 4.641, 9.505], [6.571, 12.231, 0.318], [13.696, 5.742, 5.527], [6.855, 2.339, 11.892], [0.044, 5.403, 9.47], [6.949, 12.759, 7.526], [11.893, 7.201, 7.191], [12.161, 7.315, 11.056], [2.37, 11.19, 1.896], [2.438, 7.517, 6.68], [9.201, 3.136, 0.987], [2.17, 4.109, 12.782], [15.021, 1.217, 13.482], [6.048, 0.661, 2.847], [7.445, 9.903, 12.008], [9.674, 7.158, 14.519]]}}, "structure_relaxed_by_dft": {"cubic_cell_side_angstrom": 15.189, "positions_angstrom": {"As": [[0.173, 8.803, 4.481], [13.076, 5.231, 0.184], [6.823, 1.518, 7.049], [11.868, 9.521, 5.614], [4.917, 13.78, 2.93], [8.004, 3.84, 3.324], [1.606, 2.418, 7.07], [13.459, 14.458, 9.159], [0.781, 5.449, 7.141], [10.19, 3.964, 4.508]], "Ge": [[10.765, 5.381, 1.078], [4.554, 5.173, 12.05], [3.781, 14.81, 4.949], [0.463, 1.96, 0.916], [0.469, 2.863, 9.327], [9.669, 0.212, 9.268], [8.254, 12.192, 13.418], [2.936, 7.717, 9.472], [14.199, 10.722, 10.564], [12.707, 1.82, 14.43], [5.258, 14.779, 6.987], [1.406, 7.445, 2.773], [1.306, 14.819, 4.433], [8.149, 12.096, 2.292], [8.75, 7.209, 6.216], [1.532, 11.844, 8.15], [1.531, 10.879, 4.389], [11.289, 13.479, 0.302], [0.242, 10.186, 1.006]], "Te": [[10.845, 6.366, 3.527], [12.656, 7.76, 14.881], [11.984, 13.347, 3.958], [7.444, 14.058, 9.97], [5.407, 12.625, 12.217], [3.941, 8.131, 2.744], [11.982, 4.027, 13.243], [1.713, 15.017, 1.809], [9.765, 10.076, 2.376], [4.791, 5.459, 2.999], [14.928, 1.599, 5.374], [7.471, 6.409, 3.012], [9.255, 9.922, 5.371], [6.539, 0.744, 14.194], [15.008, 13.187, 10.938], [14.818, 9.752, 8.197], [13.525, 1.664, 10.364], [0.807, 4.999, 3.386], [6.383, 11.996, 4.236], [11.505, 3.392, 8.313], [9.299, 8.588, 8.55], [13.629, 9.89, 2.866], [5.564, 3.568, 6.009], [2.863, 11.07, 12.218], [14.631, 11.741, 14.274], [3.503, 10.509, 9.546], [11.783, 10.17, 11.359], [10.225, 13.088, 6.174], [6.385, 8.217, 13.924], [0.426, 9.373, 12.268], [11.045, 0.596, 7.028], [12.412, 11.445, 7.393], [9.59, 2.675, 10.339], [1.48, 15.031, 7.82], [10.445, 11.063, 14.828], [2.622, 2.158, 10.793], [2.144, 3.992, 1.086], [9.745, 6.726, 10.568], [6.994, 4.803, 12.928], [11.296, 13.694, 10.414], [9.813, 14.296, 2.394], [0.744, 7.741, 0.238], [6.027, 7.195, 6.415], [3.378, 11.271, 6.144], [14.993, 12.777, 5.075], [3.838, 14.636, 9.172], [3.593, 2.233, 4.532], [4.014, 7.662, 12.632], [13.776, 13.646, 1.063], [8.152, 0.677, 4.917], [10.722, 0.226, 13.819], [9.225, 4.402, 6.92], [4.179, 14.842, 13.429], [13.187, 2.221, 1.833], [5.666, 7.185, 9.153], [4.457, 4.548, 9.489], [6.553, 12.123, 0.271], [13.79, 5.809, 5.716], [6.876, 2.22, 11.839], [15.119, 5.426, 9.629], [6.94, 12.814, 7.533], [11.941, 7.456, 7.249], [12.343, 7.449, 11.094], [2.531, 11.134, 1.992], [2.323, 7.554, 6.815], [9.327, 3.198, 1.104], [2.413, 3.908, 12.945], [15.163, 1.271, 13.616], [6.486, 0.692, 2.687], [7.68, 9.847, 12.105], [9.867, 7.202, 14.621]]}}, "run_times": ["melt and quench on a learned NEP in LAMMPS, and an anneal on PET-MAD-S 1.6, 6 runs (100 atoms): 865 to 895 s each on 4 vCPUs (AMD EPYC).", "r²SCAN+rVV10 relaxation in VASP, 6 runs (100 atoms): 563 to 1,686 s each on 16 vCPUs (AMD EPYC, Intel Xeon).", "r²SCAN response to a field in VASP, 2 runs (100 atoms): 2,148 to 2,879 s each on 16 vCPUs (AMD EPYC, Intel Xeon).", "r²SCAN+rVV10 force constants in VASP, 2 runs (100 atoms): 689 to 979 s each on 16 vCPUs (AMD EPYC, Intel Xeon).", "r²SCAN+rVV10 elastic constants in VASP, 6 runs (100 atoms): 742 to 2,289 s each on 16 vCPUs (AMD EPYC, Intel Xeon).", "HSE06 levels in VASP, 4 runs (100 atoms): 165 to 339 s each on 16 vCPUs (AMD EPYC, Intel Xeon).", "r²SCAN optical spectrum in VASP, 4 runs (100 atoms): 483 to 895 s each on 16 vCPUs (AMD EPYC).", "r²SCAN response to a field in VASP, with no result, 2 runs: 88 to 146 s each on 16 vCPUs (AMD EPYC)."]}